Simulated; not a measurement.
{"formula": "Ca2PtZn2", "space_group": "C2/c", "property": "Bader charges", "method": {"name": "r²SCAN, with Bader's analysis of the density", "program": "our DFT code", "known_error": "In our tests on over 100 crystals, our DFT code's and VASP's mean charges of an element differed by 0.01 e in the median, and by about 0.3 e at most, in perchlorates, where our DFT code's match a calculation with all the electrons."}, "notes": ["A Bader charge is not an oxidation state: in a salt it's usually smaller, and in an alloy it also counts how the atoms share the space.", "Our own script averages the atoms' charges, and gives any maximum of the density on a bond between two like atoms of a non-metal or metalloid to those atoms.", "Electrons between the atoms, as in an electride, count as an atom's unless the density has a maximum there.", "The values leave out spin–orbit coupling."], "values": {"mean_charges_e": {"Ca": 1.36, "Pt": -1.89, "Zn": -0.41}, "mean_basin_volumes_Å3": {"Ca": 14.8, "Pt": 34.3, "Zn": 22.1}}, "structure": {"cell": {"a": 9.976, "b": 5.854, "c": 7.643, "beta": 104.48}, "sites": [["Ca", "8f", 0.1531, 0.108, 0.1488], ["Pt", "4e", 0, 0.6706, 0.25], ["Zn", "8f", 0.1186, 0.3846, 0.4933]], "relaxed_in": "r²SCAN", "starting_structure": "a calculated one from the Alexandria database"}, "ground_state": {"method": "r²SCAN", "program": "our DFT code", "energy_above_hull_meV_per_atom": 42, "magnetic_order": "none"}, "notes_on_the_results": {"notes": ["The remaining notes are on the crystal's structure and ground state.", "Another structure of this formula, one from Alexandria in space group C2/m, lies 17 meV per atom below the crystal."]}, "run_times": {"this_property": ["Our DFT code, r²SCAN single point with Bader charges (10 atoms, 400 k-points): 15 s on 16 vCPUs (AMD EPYC)."]}}